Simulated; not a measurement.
{"formula": "Sc2AgZn2", "space_group": "P4/mbm", "property": "electric field gradients and quadrupole couplings", "method": {"name": "r²SCAN", "program": "dft", "known_error": "In our tests on 74 crystals, 83 quadrupole couplings of various elements lay typically 10% from the measured ones, and within 25% four times in five, though small ones can be far off."}, "notes": ["The gradients are for atoms at rest. Vzz is the tensor's principal value of largest size. A coupling is the size of eQVzz/h, for the isotope's tabulated quadrupole moment Q (Stone, IAEA, INDC(NDS)-0833, 2021)."], "caution": "Some of these results are doubtful; see the notes after them.", "structure": {"cell": {"a": 7.049, "c": 3.724}, "sites": [["Sc", "4g", 0.1686, 0.6686, 0], ["Ag", "2b", 0, 0, 0.5], ["Zn", "4h", 0.3711, 0.8711, 0.5]], "relaxed_in": "r²SCAN", "starting_structure": "a calculated one from the Alexandria database"}, "values": {"sites": {"Sc": {"Vzz_1e21_V_per_m2": -2.64, "asymmetry": 0.81, "Vzz_axis": "at right angles to c", "isotope": "45Sc", "quadrupole_coupling_size_MHz": 14.0, "highest_NQR_line_MHz": 2.8}, "Ag": {"Vzz_1e21_V_per_m2": 12.1, "asymmetry": 0.0}, "Zn": {"Vzz_1e21_V_per_m2": -1.37, "asymmetry": 0.13, "isotope": "67Zn", "quadrupole_coupling_size_MHz": 4.03, "highest_NQR_line_MHz": 1.21}}}, "ground_state": {"method": "r²SCAN", "program": "dft", "energy_above_hull_meV_per_atom": 68, "magnetic_order": "none"}, "notes_on_the_results": {"notes": ["At Ag and Zn, a coarser mesh of k-points may change the gradient by up to a quarter, or by 0.04 × 10²¹ V/m² where it is small.", "Where the asymmetry is near 1, Vzz's sign and axis say little."]}, "run_times": {"this_property": ["r²SCAN single point with electric field gradients (10 atoms, 2,156 k-points): 20 s on 16 vCPUs (AMD EPYC).", "r²SCAN single point with electric field gradients (10 atoms, 1,000 k-points): 33 s on 4 vCPUs (AMD EPYC).", "Together these used 7.5 vCPU-minutes."]}}